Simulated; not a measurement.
{"formula": "CaMnZnP", "space_group": "P4/nmm", "property": "altermagnetism and spin splitting", "method": {"name": "r²SCAN", "program": "dft", "known_error": "Its classing of a given order agreed with a second analysis for all 137 antiferromagnets in our tests, so it is as sure as the calculated order and structure."}, "notes": ["In the calculated order, spins are opposed in all of the Mn–Mn pairs at 2.69 Å and in none at 3.81 Å. The real crystal's pattern can be another.", "The remaining notes are on the crystal's structure and ground state.", "r²SCAN can give a metal moments that are too large, or that the real one lacks, and can choose the wrong order."], "values": {"is_altermagnet": false, "largest_spin_moment_within_a_sphere_μB": 3.41}, "structure": {"origin_choice": 2, "cell": {"a": 3.806, "c": 11.073}, "sites": [["Ca", "2c", 0.25, 0.25, 0.255], ["Mn", "2a", 0.75, 0.25, 0], ["Zn", "2b", 0.75, 0.25, 0.5], ["P", "2c", 0.25, 0.25, 0.8666]], "relaxed_in": "r²SCAN", "starting_structure": "a calculated one from the Alexandria database"}, "ground_state": {"method": "r²SCAN", "program": "dft", "energy_above_hull_meV_per_atom": 138, "magnetic_order": "antiferromagnetic"}, "notes_on_the_results": {"notes": ["It isn't an altermagnet, since an inversion takes one spin's atoms to the other's, which makes the two spins' bands the same at every k-point. None of the orders that were searched is one."]}}